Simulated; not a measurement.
{"molecule": "HfCpCl3", "what": "How trichloro(cyclopentadienyl)hafnium ionises, takes up an electron and breaks into ions, in the gas", "formula": "C5H5Cl3Hf", "ligands": {"Cp": "cyclopentadienyl"}, "about": "Each species is calculated as one molecule in vacuum, in its lowest form found. Molecules are chosen to fill series, and some have never been made.", "series": ["The ions of MCpCl3, in the gas", "The ions of HfCl3X, in the gas", "The ions of HfCpX3, in the gas", "The ions of HfCp₄₋ₙClₙ, in the gas", "The ions of HfCpClₙ, in the gas", "Ions by the loss of Cp from MCpCl3, in the gas", "Ions by the loss of X from HfCl3X, in the gas", "Ions by the loss of Cp from HfCpX3, in the gas", "Ions by the loss of Cp from HfCpClₙ, in the gas", "Ions by the loss of Cl from MCpCl3, in the gas", "Ions by the loss of Cl from HfCl3X, in the gas", "Ions by the loss of X from HfCpX3, in the gas", "Ions by the loss of Cl from HfCp₄₋ₙClₙ, in the gas", "Ions by the loss of Cl from HfCpClₙ, in the gas"], "method": {"program": "PySCF 2.15.1, with density fitting. Our own code converges most of its orbitals, by direct minimisation, moves the atoms, and does some of its sums in a faster order.", "structures": "Relaxed in ωB97X-D3(BJ) and def2-TZVP (def2-SVP on C and H past 12 atoms), with core potentials beyond Kr, and with diffuse s and p functions for an anion. Differences of its forces gave the harmonic vibrations. Hirshfeld's charges and spins rest on spherical, spin-restricted Hartree–Fock atoms in their ground configurations, with fractional fillings.", "search": "A neutral's shapes, conformers and spins were searched with the learned potential OrbMol-v2, and then with DFT. Each ion was relaxed in its likely spins, first in def2-SVP, from the neutral's structure, from forms that the potential proposed and, with up to 8 atoms, from stretched and bent ones. It's the lowest form that any start reached, even if its bonds changed. Other isomers weren't searched for, and may lie lower.", "energies": "Differences of single points on those structures, with all electrons and scalar relativity (X2C), in x2c-TZVPPall with diffuse s, p and d functions (on H, x2c-TZVPall with a diffuse s). Each electronic state is the lowest found in ωB97X-D3(BJ), and the other methods start from it. Open shells are unrestricted, and so is a singlet where that was found to lower it. The main method is ωB97M-V, whose VV10 term is added after convergence, and B2GP-PLYP is a double hybrid. Each species has the spin that is lowest in ωB97M-V, unless all three other functionals put another lower. PBE0, and r²SCAN more so, tend to spread a hole or an extra electron too widely, which makes such ions too stable. An anion counts only if it holds its electron, in ωB97M-V and at its own structure, since the energy of one that doesn't depends on the basis.", "shared_terms": "Every method's value includes the same spin–orbit shift, from two-component X2C with Boettger's screening, in a split-valence basis, with 30% exact and 70% non-collinear Slater exchange, whose spin part is scaled where a transition metal's spin would otherwise change. In tests that scaling itself lowered a state by up to 0.14 eV (2% of an ionisation energy), and which states had it isn't recorded. The shift can also miss much of a degenerate level's lowering, which matters most in small radicals of heavy metals. Adiabatic values and thresholds are for 0 K, with the same unscaled zero-point energies. Vertical ones have none. An affinity is positive where the anion lies below the neutral.", "neutrals_whose_search_was_refined_in_PBE0-D3(BJ)_in_dft": ["HfCpCl3", "HfCl3", "Cp", "HfCpCl2"]}, "checks_against_measurements": ["On 24 measured vertical ionisation energies of transition metals' compounds (d⁰ and d¹⁰ halides and oxides, metallocenes and two carbonyls), ωB97M-V is off by a mean of 0.22 eV (2.3%), which passes the limit of 5% that was set beforehand, as do its trends. It had no case like this one, so this counts as unchecked.", "On 23 measured adiabatic ionisation energies of transition metals' compounds (small oxides, carbonyls, Cp compounds and three monofluorides), ωB97M-V is off by a mean of 0.22 eV (2.9%), which passes the limit of 5% that was set beforehand, as do its trends. It had no case like this one, so this counts as unchecked.", "On 36 measured adiabatic electron affinities of transition metals' compounds (mostly oxides and carbonyls, with only two halides), ωB97M-V is off by a mean of 0.20 eV (9.8%), which passes the limit of 12% that was set beforehand, as do its trends. It had no case like this one, so this counts as unchecked.", "On 14 measured vertical detachment energies (two thirds of them of metal halides' closed-shell anions), ωB97M-V is off by a mean of 0.13 eV (2.7%), but that is too few to judge. It gave no value for 1 more. Its mean signed error is -2.0%, and its largest is 0.22 eV. Its differences between related molecules are 17% off, and 5 of the 5 that are clearly not zero have the right sign. The other methods' mean errors are PBE0-D3(BJ) 11.1% on 14, r²SCAN-D4 15.0% on 14, B2GP-PLYP-D3(BJ) 5.4% on 14, CCSD(T) 1.2% on 14.", "On 16 measured thresholds of dissociative ionisation (of halomethanes, three hydrides and three carbonyls), ωB97M-V is off by a mean of 0.25 eV (2.1%), which passes the limit of 3% that was set beforehand, as do its trends. It had no case like this one, so this counts as unchecked.", "Vertical affinities and the other thresholds have no check of their own."], "check_of_the_search": "120 of these molecules, of up to 25 atoms, were drawn at random and calculated again from other starts, with twice the search. Of 63 main-group ones, 59 kept their ionisation energies and adiabatic affinity within 0.05 eV (about 0.5% of an ionisation energy), and in 1 a value changed by over 0.2 eV or only one search found the ion. Of 57 with a transition metal, 54 kept their ionisation energies and adiabatic affinity within 0.05 eV (about 0.5% of an ionisation energy), and in none a value changed by over 0.2 eV or only one search found the ion.", "check_in_a_second_code": "Psi4 1.11 repeated ωB97M-V's single points for 56 small molecules drawn at random, from its own first guess and with no search for the electronic state. Of 99 adiabatic ionisation energies and affinities, 88 agree within 0.02 eV (about 0.2% of an ionisation energy, or 1% of an affinity), and 9 differ by over 0.1 eV. In 8 of those Psi4's total energies are the higher, as they would be if it stopped in a higher state. The median difference is 0.3 meV. ", "doubts": ["Some of these results are doubtful; see the notes after them."], "ionisation": {"vertical_ionisation_energy": {"eV": {"ωB97M-V": 9.82, "PBE0-D3(BJ)": 9.59, "r²SCAN-D4": 9.39, "B2GP-PLYP-D3(BJ)": 9.8}, "agreement": "They agree on its sign, and span 0.43 eV (4% of ωB97M-V's).", "of_which_eV": {"spin–orbit": -0.02}}, "adiabatic_ionisation_energy": {"eV": {"ωB97M-V": 9.32, "PBE0-D3(BJ)": 9.2, "r²SCAN-D4": 9.06, "B2GP-PLYP-D3(BJ)": 9.34}, "agreement": "They agree on its sign, and span 0.28 eV (3% of ωB97M-V's).", "of_which_eV": {"zero-point": -0.09, "spin–orbit": 0.0}}, "the_ion's_relaxation_from_the_neutral's_structure_in_ωB97M-V_eV": -0.43, "the_orbital_that_is_emptied_in_ωB97M-V": {"percent_on": {"C 2p": 74, "Cl 3p": 18, "Hf 5d": 6}, "rms_radius_Å": 2.1, "without_that_electron_it_is_a": "doublet"}}, "attachment": {"vertical_electron_affinity": {"eV": {"ωB97M-V": 0.29, "PBE0-D3(BJ)": 0.32, "r²SCAN-D4": 0.34, "B2GP-PLYP-D3(BJ)": 0.17}, "agreement": "They agree on its sign, and span 0.17 eV (59% of ωB97M-V's).", "of_which_eV": {"spin–orbit": 0.08}}, "adiabatic_electron_affinity": {"eV": {"ωB97M-V": 0.71, "PBE0-D3(BJ)": 0.7, "r²SCAN-D4": 0.71, "B2GP-PLYP-D3(BJ)": 0.61}, "agreement": "They agree on its sign, and span 0.10 eV (14% of ωB97M-V's).", "of_which_eV": {"zero-point": 0.08, "spin–orbit": 0.02}}, "anion's_vertical_detachment_energy": {"eV": {"ωB97M-V": 1.15, "PBE0-D3(BJ)": 1.16, "r²SCAN-D4": 1.15, "B2GP-PLYP-D3(BJ)": 1.05}, "agreement": "They agree on its sign, and span 0.11 eV (10% of ωB97M-V's).", "of_which_eV": {"spin–orbit": 0.02}}, "the_ion's_relaxation_from_the_neutral's_structure_in_ωB97M-V_eV": -0.4, "the_extra_electron's_orbital_in_the_relaxed_anion_in_ωB97M-V": {"percent_on": {"Hf 5d": 50, "C 2p": 24, "Cl 3p": 13, "beyond the free atoms' filled and partly filled shells": 12}, "rms_radius_Å": 2.0, "without_that_electron_it_is_a": "singlet"}}, "breaking": {"a_threshold_is": "The least energy that an electron has to bring, for two parts at rest in their lowest forms. An ion can appear later than that, since no barrier or rate of breaking is calculated, and attachment happens only at the molecule's resonances, which aren't calculated either. A negative threshold means that the step gives out energy. To break a bond into neutrals or an ion pair, an electron usually has to excite the molecule first, which can take several eV more than the energy given. Only the breaks that are listed were calculated, and another, such as one within a ligand or the loss of H2 or HX, may need less.", "breaks": [{"parts": [{"species": "HfCl3", "name": "hafnium trichloride", "spins": {"HfCl3": "doublet", "HfCl3⁺": "singlet", "HfCl3⁻": "singlet"}, "in_ωB97M-V_eV": {"adiabatic ionisation energy": 7.78, "adiabatic electron affinity": 1.34}}, {"species": "Cp", "name": "cyclopentadienyl radical", "spins": {"Cp": "doublet", "Cp⁺": "triplet", "Cp⁻": "singlet"}, "in_ωB97M-V_eV": {"adiabatic ionisation energy": 8.32, "adiabatic electron affinity": 1.78}}], "thresholds": [{"bond dissociation energy at 0 K": "HfCpCl3 → HfCl3 + Cp", "eV": {"ωB97M-V": 4.55, "PBE0-D3(BJ)": 4.44, "r²SCAN-D4": 4.31, "B2GP-PLYP-D3(BJ)": 4.69}, "agreement": "They agree on its sign, and span 0.38 eV (8% of ωB97M-V's).", "of_which_eV": {"zero-point": -0.2, "spin–orbit": 0.04}}, {"dissociative ionisation": "e⁻ + HfCpCl3 → HfCl3⁺ + Cp + 2 e⁻", "eV": {"ωB97M-V": 12.33, "PBE0-D3(BJ)": 12.19, "r²SCAN-D4": 12.09, "B2GP-PLYP-D3(BJ)": 12.45}, "agreement": "They agree on its sign, and span 0.36 eV (3% of ωB97M-V's).", "of_which_eV": {"zero-point": -0.19, "spin–orbit": 0.02}, "dissociation_energy_of_HfCpCl3⁺_into_these_in_ωB97M-V_eV": 3.01}, {"dissociative ionisation": "e⁻ + HfCpCl3 → HfCl3 + Cp⁺ + 2 e⁻", "eV": {"ωB97M-V": 12.87, "PBE0-D3(BJ)": 12.69, "r²SCAN-D4": 12.5, "B2GP-PLYP-D3(BJ)": 12.88}, "agreement": "They agree on its sign, and span 0.38 eV (3% of ωB97M-V's).", "of_which_eV": {"zero-point": -0.12, "spin–orbit": 0.04}, "dissociation_energy_of_HfCpCl3⁺_into_these_in_ωB97M-V_eV": 3.55}, {"dissociative attachment": "e⁻ + HfCpCl3 → HfCl3⁻ + Cp", "eV": {"ωB97M-V": 3.22, "PBE0-D3(BJ)": 3.24, "r²SCAN-D4": 3.21, "B2GP-PLYP-D3(BJ)": 3.36}, "agreement": "They agree on its sign, and span 0.15 eV (5% of ωB97M-V's).", "of_which_eV": {"zero-point": -0.22, "spin–orbit": 0.03}, "dissociation_energy_of_HfCpCl3⁻_into_these_in_ωB97M-V_eV": 3.92}, {"dissociative attachment": "e⁻ + HfCpCl3 → HfCl3 + Cp⁻", "eV": {"ωB97M-V": 2.77, "PBE0-D3(BJ)": 2.71, "r²SCAN-D4": 2.62, "B2GP-PLYP-D3(BJ)": 2.86}, "agreement": "They agree on its sign, and span 0.24 eV (9% of ωB97M-V's).", "of_which_eV": {"zero-point": -0.2, "spin–orbit": 0.04}, "dissociation_energy_of_HfCpCl3⁻_into_these_in_ωB97M-V_eV": 3.48}, {"ion pair": "e⁻ + HfCpCl3 → HfCl3⁺ + Cp⁻ + e⁻", "eV": {"ωB97M-V": 10.55, "PBE0-D3(BJ)": 10.46, "r²SCAN-D4": 10.4, "B2GP-PLYP-D3(BJ)": 10.61}, "agreement": "They agree on its sign, and span 0.21 eV (2% of ωB97M-V's).", "of_which_eV": {"zero-point": -0.18, "spin–orbit": 0.02}}]}, {"parts": [{"species": "HfCpCl2", "name": "dichloro(cyclopentadienyl)hafnium", "spins": {"HfCpCl2": "doublet", "HfCpCl2⁺": "singlet", "HfCpCl2⁻": "singlet"}, "in_ωB97M-V_eV": {"adiabatic ionisation energy": 6.72, "adiabatic electron affinity": 0.72}}, {"species": "Cl", "name": "chlorine atom", "spins": {"Cl": "doublet", "Cl⁺": "triplet", "Cl⁻": "singlet"}, "in_ωB97M-V_eV": {"adiabatic ionisation energy": 12.99, "adiabatic electron affinity": 3.59}}], "thresholds": [{"bond dissociation energy at 0 K": "HfCpCl3 → HfCpCl2 + Cl", "eV": {"ωB97M-V": 5.06, "PBE0-D3(BJ)": 4.99, "r²SCAN-D4": 5.04, "B2GP-PLYP-D3(BJ)": 5.1}, "agreement": "They agree on its sign, and span 0.11 eV (2% of ωB97M-V's).", "of_which_eV": {"zero-point": -0.06, "spin–orbit": -0.05}}, {"dissociative ionisation": "e⁻ + HfCpCl3 → HfCpCl2⁺ + Cl + 2 e⁻", "eV": {"ωB97M-V": 11.78, "PBE0-D3(BJ)": 11.73, "r²SCAN-D4": 11.85, "B2GP-PLYP-D3(BJ)": 11.82}, "agreement": "They agree on its sign, and span 0.12 eV (1% of ωB97M-V's).", "of_which_eV": {"zero-point": -0.04, "spin–orbit": -0.05}, "dissociation_energy_of_HfCpCl3⁺_into_these_in_ωB97M-V_eV": 2.46}, {"dissociative ionisation": "e⁻ + HfCpCl3 → HfCpCl2 + Cl⁺ + 2 e⁻", "eV": {"ωB97M-V": 18.04, "PBE0-D3(BJ)": 17.97, "r²SCAN-D4": 18.06, "B2GP-PLYP-D3(BJ)": 17.99}, "agreement": "They agree on its sign, and span 0.09 eV (0% of ωB97M-V's).", "of_which_eV": {"zero-point": -0.06, "spin–orbit": -0.02}, "dissociation_energy_of_HfCpCl3⁺_into_these_in_ωB97M-V_eV": 8.72}, {"dissociative attachment": "e⁻ + HfCpCl3 → HfCpCl2⁻ + Cl", "eV": {"ωB97M-V": 4.33, "PBE0-D3(BJ)": 4.32, "r²SCAN-D4": 4.37, "B2GP-PLYP-D3(BJ)": 4.33}, "agreement": "They agree on its sign, and span 0.05 eV (1% of ωB97M-V's).", "of_which_eV": {"zero-point": -0.13, "spin–orbit": -0.07}, "dissociation_energy_of_HfCpCl3⁻_into_these_in_ωB97M-V_eV": 5.04}, {"dissociative attachment": "e⁻ + HfCpCl3 → HfCpCl2 + Cl⁻", "eV": {"ωB97M-V": 1.47, "PBE0-D3(BJ)": 1.47, "r²SCAN-D4": 1.47, "B2GP-PLYP-D3(BJ)": 1.59}, "agreement": "They agree on its sign, and span 0.12 eV (8% of ωB97M-V's).", "of_which_eV": {"zero-point": -0.06, "spin–orbit": -0.01}, "dissociation_energy_of_HfCpCl3⁻_into_these_in_ωB97M-V_eV": 2.18}, {"ion pair": "e⁻ + HfCpCl3 → HfCpCl2⁺ + Cl⁻ + e⁻", "eV": {"ωB97M-V": 8.19, "PBE0-D3(BJ)": 8.21, "r²SCAN-D4": 8.28, "B2GP-PLYP-D3(BJ)": 8.31}, "agreement": "They agree on its sign, and span 0.12 eV (1% of ωB97M-V's).", "of_which_eV": {"zero-point": -0.04, "spin–orbit": -0.01}}]}], "notes": ["In ωB97M-V the lowest dissociative ionisation here is e⁻ + HfCpCl3 → HfCpCl2⁺ + Cl + 2 e⁻, at 11.78 eV. It's the lowest in the other methods too.", "In ωB97M-V the lowest dissociative attachment here is e⁻ + HfCpCl3 → HfCpCl2 + Cl⁻, at 1.47 eV. It's the lowest in the other methods too."]}, "structures": [{"species": "HfCpCl3", "spin": "singlet", "in_ωB97X-D3(BJ)": {"parts": [{"part": "Hf", "count": 1, "Hirshfeld_charge_e": 0.56}, {"part": "Cp", "count": 1, "distances_Å": {"Hf–C": [2.471, 2.474, 2.479, 2.481, 2.482]}, "Hirshfeld_charge_e": 0.08}, {"part": "Cl", "count": 3, "distances_Å": {"Hf–Cl": 2.349}, "Hirshfeld_charge_e": -0.21}], "angles_degrees": {"Cl–Hf–Cl": [105, 106], "Cl–Hf–Cp": [113, 114]}, "zero_point_energy_eV": 2.427, "atoms_Å": "Hf 0.000 0.000 0.000; C -1.438 1.935 -0.591; C -2.174 1.131 0.317; C -2.458 -0.107 -0.322; C -1.881 -0.074 -1.614; C -1.244 1.186 -1.779; H -1.053 2.934 -0.393; H -2.459 1.406 1.333; H -2.993 -0.946 0.123; H -1.891 -0.884 -2.343; H -0.684 1.508 -2.658; Cl 1.246 -1.192 -1.595; Cl 1.483 1.617 0.839; Cl -0.331 -1.490 1.786"}}, {"species": "HfCpCl3⁺", "spin": "doublet", "⟨S²⟩_in_ωB97M-V": 0.76, "starts_relaxed": {"by the learned potential": 24, "by DFT": 2}, "in_ωB97X-D3(BJ)": {"parts": [{"part": "Hf", "count": 1, "Hirshfeld_charge_e": 0.63, "Hirshfeld_spin": 0.06}, {"part": "Cp", "count": 1, "distances_Å": {"Hf–C": [2.573, 2.584, 2.588, 2.631, 2.636]}, "Hirshfeld_charge_e": 0.67, "Hirshfeld_spin": 0.83}, {"part": "Cl", "count": 1, "distances_Å": {"Hf–Cl": 2.299}, "Hirshfeld_charge_e": -0.08, "Hirshfeld_spin": 0.09}, {"part": "Cl", "count": 2, "distances_Å": {"Hf–Cl": 2.297}, "Hirshfeld_charge_e": -0.11, "Hirshfeld_spin": 0.01}], "angles_degrees": {"Cl–Hf–Cl": [107, 110, 111], "Cl–Hf–Cp": [103, 112, 113]}, "zero_point_energy_eV": 2.341, "atoms_Å": "Hf 0.000 0.000 0.000; C -1.471 1.977 -0.740; C -2.279 1.213 0.179; C -2.551 -0.085 -0.403; C -2.026 -0.078 -1.684; C -1.346 1.225 -1.899; H -1.101 2.989 -0.572; H -2.634 1.558 1.155; H -3.126 -0.883 0.067; H -2.102 -0.871 -2.430; H -0.854 1.525 -2.827; Cl 1.059 -0.944 -1.809; Cl 1.338 1.604 0.956; Cl -0.428 -1.571 1.621"}}, {"species": "HfCpCl3⁻", "spin": "doublet", "⟨S²⟩_in_ωB97M-V": 0.75, "starts_relaxed": {"by the learned potential": 24, "by DFT": 2}, "in_ωB97X-D3(BJ)": {"parts": [{"part": "Hf", "count": 1, "Hirshfeld_charge_e": 0.41, "Hirshfeld_spin": 0.55}, {"part": "Cp", "count": 1, "distances_Å": {"Hf–C": [2.329, 2.395, 2.399, 2.526, 2.528]}, "Hirshfeld_charge_e": -0.35, "Hirshfeld_spin": 0.31}, {"part": "Cl", "count": 2, "distances_Å": {"Hf–Cl": 2.469}, "Hirshfeld_charge_e": -0.37, "Hirshfeld_spin": 0.06}, {"part": "Cl", "count": 1, "distances_Å": {"Hf–Cl": 2.432}, "Hirshfeld_charge_e": -0.33, "Hirshfeld_spin": 0.02}], "angles_degrees": {"Cl–Hf–Cl": [94, 104], "Cl–Hf–Cp": [112, 125]}, "zero_point_energy_eV": 2.346, "atoms_Å": "Hf 0.000 0.000 0.000; C -2.183 0.379 -1.217; C -1.219 0.139 -2.208; C -0.194 1.129 -2.103; C -0.558 2.016 -1.024; C -1.793 1.527 -0.461; H -3.037 -0.261 -0.994; H -1.203 -0.717 -2.884; H 0.677 1.217 -2.753; H -0.023 2.916 -0.721; H -2.355 1.970 0.360; Cl 1.160 -1.938 -0.998; Cl 1.670 1.015 1.447; Cl -1.367 -1.366 1.538"}}], "notes_on_the_results": {"doubts": ["The methods disagree on the spin of HfCpCl2⁻: the triplet is lower in r²SCAN-D4, by up to 0.02 eV. The relaxed HfCpCl2⁻ is taken as the singlet in every method."]}, "run_times": ["ωB97X-D3(BJ) relaxations of a neutral species, with its vibrations, and its single points in four functionals and with spin–orbit coupling, and its ions at that structure, its Hartree–Fock orbitals and its dipole in small fields, in PySCF, 2 runs (13 to 14 atoms): 1,388 to 2,344 s each on 8 vCPUs (AMD EPYC).", "search over the ions' shapes, conformers and spins, with the learned potential OrbMol-v2, 4 runs (4 to 14 atoms): 16 to 139 s each on 4 vCPUs (AMD EPYC).", "ωB97X-D3(BJ) relaxations of a cation, with its vibrations, and its single points in four functionals and with spin–orbit coupling, in PySCF, 2 runs (13 to 14 atoms): 983 to 1,742 s each on 8 vCPUs (AMD EPYC).", "ωB97X-D3(BJ) relaxations of an anion, with its vibrations, and its single points in four functionals and with spin–orbit coupling, in PySCF, 2 runs (13 to 14 atoms): 1,070 to 2,086 s each on 8 vCPUs (AMD EPYC).", "ωB97X-D3(BJ) relaxations of a neutral species, with its vibrations, and its single points in four functionals and with spin–orbit coupling, and its ions at that structure, its Hartree–Fock orbitals and its dipole in small fields, in PySCF, 3 runs (1 to 10 atoms): 20 to 545 s each on 4 vCPUs (AMD EPYC).", "ωB97X-D3(BJ) relaxations of a cation, with its vibrations, and its single points in four functionals and with spin–orbit coupling, in PySCF, 3 runs (1 to 10 atoms): 14 to 537 s each on 4 vCPUs (AMD EPYC).", "ωB97X-D3(BJ) relaxations of an anion, with its vibrations, and its single points in four functionals and with spin–orbit coupling, in PySCF, 3 runs (1 to 10 atoms): 13 to 726 s each on 4 vCPUs (AMD EPYC)."]}